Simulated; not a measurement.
{"formula": "BaGeSiS4", "space_group": "P2_1/m", "property": "point defect", "of": {"defect": "Ga on Ge's site"}, "method": {"name": "DD-RSH-CAM supercell at one k-point, with the atoms held where r²SCAN+rVV10 left them after a search in PBEsol, and corrected for its size", "program": "VASP 6.6.1, with our DFT code for the band gap and the permittivities, and pydefect 0.10.1 for the correction", "known_error": "Seventeen donors' levels were 0.19 eV from measured ones on average, but the six deeper than 0.1 eV were 0.4 off and the worst 1.7."}, "notes": ["Charges from +1 to −1 were calculated, in a supercell of 56 atoms whose images lie 11.0 Å apart. There, at one k-point, VASP relaxed eight defect structures with PBEsol, and then, with r²SCAN+rVV10, the best at each charge that the defect held. A relaxation stops, often at its first step in the second functional, once it is predicted to gain under 4 meV more in the first or 8 meV in the second, and that gain is counted. One that runs out of steps may have up to 50 meV left. The size correction (after Kumagai and Oba) uses a static permittivity of 7.6 to 13.4 by axis.", "Only the nearest neighbours are listed, so longer bonds may be left out.", "The remaining notes are on the crystal's structure and ground state.", "The gap in r²SCAN+rVV10 is typically 20 to 30% too narrow, by our tests."], "values": {"host_band_gap_eV": 4.0, "stable_charges": [1, -1], "transition_levels": [{"charges": "+1/-1", "above_valence_band_eV": 2.22, "below_conduction_band_eV": 1.78}]}, "structure": {"cell": {"a": 7.4, "b": 6.544, "c": 7.726, "beta": 108.05}, "sites": [["Ba", "2e", 0.0119, 0.25, 0.2468], ["Ge", "2e", 0.4877, 0.25, 0.2361], ["Si", "2e", 0.3089, 0.25, 0.7722], ["S", "2e", 0.0718, 0.25, 0.8645], ["S", "2e", 0.585, 0.25, 0.9694], ["S", "4f", 0.2857, 0.5049, 0.5933]], "relaxed_in": "r²SCAN+rVV10", "starting_structure": "a calculated one from the Alexandria database"}, "ground_state": {"method": "r²SCAN+rVV10", "program": "our DFT code", "energy_above_hull_meV_per_atom": 30, "magnetic_order": "none"}, "notes_on_the_results": {"notes": ["VASP then ran DD-RSH-CAM on three of the defect's structures and on the perfect cell, with the atoms held. Those are the states that were stable in r²SCAN or might become so, and the hybrid hasn't tested any other charge. The valence-band top is the perfect cell's highest level, moved by r²SCAN's step from its k-point to the true top, and the gap of 4.0 eV is DD-RSH-CAM's by our DFT code. DD-RSH-CAM's share of exact exchange falls from 100% at short range to 20% at long range, which is the inverse of the crystal's electronic permittivity, and is half way between at 0.4 Å.", "As the Fermi level rises through the gap, the defect's charge goes from +1 to −1. (+1/−1) lies 2.22 eV above the valence-band top and 1.78 eV below the conduction-band bottom. It takes more than one electron at once (negative U), and there the charge 0 lies 0.24 eV higher.", "Counting from the valence-band top, the study from r²SCAN+rVV10's energies, in HSE06's gap of 3.4 eV, has (+1/−1) at 1.68 eV. That puts (+1/−1) 1.72 eV below HSE06's conduction-band bottom.", "At a charge of −1, it has 3 S at 2.53 to 2.57 Å, where Ge had 3 S at 2.39 Å. At a charge of +1, it has 4 S at 2.27 to 2.32 Å, where Ge had 3 S at 2.39 Å, and lies 0.7 Å off the site, and one S atom has moved 1.3 Å towards the defect's site."]}, "run_times": {"this_property": ["Our DFT code, r²SCAN DFPT permittivity and Born charges with their ground state (14 atoms, 40 k-points, 144-point k-mesh for the field's response in a reduced basis): 2.2 min on 16 vCPUs (AMD EPYC).", "Our DFT code, RPA@r²SCAN dielectric matrix at one q-point with its ground state (14 atoms, 2 k-points, 1,484 empty bands, 150 eV screening cutoff): 24 s on 16 vCPUs (AMD EPYC).", "Our DFT code, DD-RSH-CAM single point (14 atoms, 24 k-points): 91 s on 16 vCPUs (Intel Xeon).", "Our DFT code, DD-RSH-CAM's screened stand-in single point with band energies (14 atoms, 24 k-points, bands at 4 k-points): 2.0 min on 16 vCPUs (AMD EPYC).", "Our DFT code, r²SCAN single point (14 atoms, 24 k-points): 8 s on 4 vCPUs (Intel Xeon).", "Our DFT code, r²SCAN single point (14 atoms, 120 k-points): 7 s on 16 vCPUs (Intel Xeon).", "Our DFT code, r²SCAN single point with band energies, 2 runs (14 atoms, 24 k-points): 7 s (bands at 40 k-points) and 20 s (bands at 85 k-points) on 16 vCPUs (Intel Xeon).", "Our DFT code, r²SCAN single point with band energies, 3 runs (14 atoms): from 15 s (24 k-points, bands at 20 k-points) to 22 s (24 k-points, bands at 36 k-points) on 4 vCPUs (Intel Xeon), summing to 54 s.", "Our DFT code, HSE06 single point with band energies (14 atoms, 24 k-points, bands at 4 k-points): 6.1 min on 16 vCPUs (Intel Xeon).", "Our DFT code, r²SCAN DFPT Γ-point phonons, permittivity and Born charges with their ground state (14 atoms, 40 k-points, 144-point k-mesh for the field's response in a reduced basis): 6.1 min on 16 vCPUs (Intel Xeon).", "pydefect, finite-size charge corrections, 9 runs: 2 to 4 s each on 4 vCPUs (Intel Xeon), summing to 23 s.", "Its runs, timed or not, include those on the perfect crystal, and the semilocal search for the defect's structures."]}}